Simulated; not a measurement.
{"formula": "ZnFe2(AsO4)2(OH)2", "space_group": "P2_1/c", "property": "orbital make-up of the electronic states", "method": {"name": "r²SCAN+U (U = 2.5 eV on Fe), with Löwdin's projections of the states", "program": "our DFT code", "known_error": "In our tests on eleven compounds of Cr to Ni, VASP's U, which acts on other orbitals than our DFT code's, gave the d states 1 to 9 points more of the valence edge, in one made the lowest empty state another band's, and moved the d states' centre up by up to 0.4 eV and the anion's p down by up to 0.6 in the five where those were compared, while another choice of orbitals often changes a share by 10 to 60% of itself."}, "notes": ["Our DFT code projects the states on free atoms' orbitals, made orthogonal by Löwdin's method, and our own script averages over energy, so counts and shares are approximate.", "A shell's centre is the mean energy of the middle 80% of its filled states, over all its element's atoms, and its marks are the means around their 10% and 90% points. Its count includes its share of the bonds, so a formally empty shell has one too.", "What a shell has below the lowest energy that is counted, as in the 2s bands of N, O and F, is left out, so its count can be short.", "In our tests against measurement (in arXiv:1505.05245 and arXiv:2007.11150), r²SCAN put the d states of Zn and Cd 1.6 to 3.2 eV too high.", "Energies are from the valence-band top, and states are counted down to −12 eV, or −17 for Zn 3d and As 4s. A shell may have gaps between its marks, so its centre is a mean and needn't be a level. Weight in a distant band can pull a mark far out, and the centre too.", "The U lowers the filled states of the shell that it acts on and raises the empty ones, so these figures depend on its size.", "The shares of the highest filled and the lowest empty state are means over any states that are degenerate with them. Those within 0.3 eV can differ, since a flatter band nearby can outweigh that state.", "The rest of the states lies in shells that aren't named, such as most elements' outer s, or in no orbital, as between the atoms. Most metals' empty p shells aren't projected on, so their neighbours' counts and shares take in part of that weight.", "The remaining notes are on the crystal's structure and ground state.", "In our tests on oxides, the gap in r²SCAN with a U missed measured ones by 0.5 eV on average, and was about as often too wide as too narrow.", "r²SCAN+U can choose the wrong magnetic order, or give one to a crystal that really has none."], "values": {"filled_shells": {"Zn 3d": {"electrons_per_atom": 9.9, "centre_eV": -3.9, "lower_mark_eV": -5.1, "upper_mark_eV": -1.9}, "Fe 3d": {"electrons_per_atom": 5.6, "centre_eV": -5.51, "lower_mark_eV": -7.0, "upper_mark_eV": -1.6}, "H 1s": {"electrons_per_atom": 0.3, "centre_eV": -5.58, "lower_mark_eV": -6.9, "upper_mark_eV": -3.5}, "As 4s": {"electrons_per_atom": 0.5, "centre_eV": -8.73, "lower_mark_eV": -9.2, "upper_mark_eV": -5.4}, "As 4p": {"electrons_per_atom": 1.1, "centre_eV": -4.69, "lower_mark_eV": -6.6, "upper_mark_eV": -2.1}, "O 2p": {"electrons_per_atom": 5.1, "centre_eV": -2.63, "lower_mark_eV": -6.3, "upper_mark_eV": -0.5}}, "shares_within_0.3_eV_of_the_valence_band_top_percent": {"O 2p": 83, "Fe 3d": 8, "Zn 3d": 7, "the rest": 2}, "shares_within_0.3_eV_of_the_conduction_band_bottom_percent": {"Fe 3d": 90, "O 2p": 7, "As 4p": 1, "As 4s": 1, "the rest": 1}, "shares_of_the_highest_filled_state_percent": {"O 2p": 79, "Zn 3d": 13, "Fe 3d": 6, "the rest": 2}, "shares_of_the_lowest_empty_state_percent": {"Fe 3d": 88, "O 2p": 7, "As 4s": 2, "the rest": 3}}, "structure": {"cell": {"a": 6.67, "b": 7.648, "c": 9.798, "beta": 131.22}, "sites": [["Zn", "2a", 0, 0, 0], ["Fe", "4e", 0.4664, 0.1351, 0.738], ["H", "4e", 0.3834, 0.1227, 0.0417], ["As", "4e", 0.1064, 0.6244, 0.8652], ["O", "4e", 0.2062, 0.6158, 0.7453], ["O", "4e", 0.2123, 0.0561, 0.4925], ["O", "4e", 0.2293, 0.1346, 0.7893], ["O", "4e", 0.2236, 0.6911, 0.4917], ["O", "4e", 0.3868, 0.1167, 0.1431]], "relaxed_in": "r²SCAN+U (U = 2.5 eV on Fe)", "starting_structure": "a measured one from the Crystallography Open Database"}, "ground_state": {"method": "r²SCAN+U", "program": "our DFT code", "energy_above_hull_meV_per_atom": 0, "magnetic_order": "antiferromagnetic"}, "run_times": {"this_property": ["Our DFT code, r²SCAN+U single point with density of states (68 atoms, 36 k-points, 288-point k-mesh for the density of states, spin-polarised): 8.9 min on 16 vCPUs (AMD EPYC)."]}}